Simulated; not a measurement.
{"formula": "TiSn2", "space_group": "I4/mcm", "property": "Mössbauer parameters", "of": {"nucleus": "119Sn"}, "method": {"name": "r²SCAN", "program": "dft", "known_error": "In our tests its isomer shifts missed 27 measured ones by 0.12 mm/s on average, and its splittings were typically a quarter off, and too large for tin(II)."}, "notes": ["The parameters are for atoms at rest. Velocities are for the γ ray of 23.87 keV. The splitting has the sign of eQVzz, for the excited level's tabulated quadrupole moment Q of −132 mb (Stone, IAEA, INDC(NDS)-0833, 2021).", "The hyperfine field rests on the calculated magnetic order, leaves out its orbital and dipolar parts, and isn't given as a value. At Sb in Pd₂MnSb it was 15% too large (Phys. Rev. C 13, OSTI 7362589).", "The isomer shift is against CaSnO₃ or SnO₂, from the density at the nucleus by a straight line that is fitted to the measured shifts of 27 sites. How well it ranks similar crystals hasn't been tested.", "Spin–orbit coupling is left out, which can move the gradients at and beside Sn. In our tests it moved some heavy elements' by next to nothing, and Bi's in Bi₂Se₃ by over half.", "The gradients are those of the magnetic state, whose order, uneven filling of the orbitals or slight distortion can give a site a gradient or an asymmetry that the structure's symmetry forbids.", "Where the asymmetry is near 1, the signs and Vzz's axis say little.", "The remaining notes are on the crystal's structure and ground state.", "r²SCAN puts grey tin, the reference for Sn, about 0.1 eV per atom too far below white tin, the metal (against the real difference in Mehl et al., arXiv:2010.07168). So a metal's formation energy can be about 0.1 eV too high for each Sn atom, as our fit to measured intermetallics also finds, with a wide scatter. That changes its energy above the hull only where elemental Sn is a competing phase."], "caution": "The crystal's structure or ground state is in some doubt; see the notes after the results.", "values": {"sites": {"Sn": {"isomer_shift_mm_per_s": 2.23, "quadrupole_splitting_mm_per_s": -2.85, "Vzz_1e21_V_per_m2": 30.1, "asymmetry": 0.96, "Vzz_axis": "at right angles to c", "contact_hyperfine_field_T": null}}}, "structure": {"cell": {"a": 6.919, "c": 5.842}, "sites": [["Ti", "4a", 0, 0, 0.25], ["Sn", "8h", 0.2001, 0.7001, 0]], "relaxed_in": "r²SCAN", "starting_structure": "a calculated one from the Alexandria database"}, "ground_state": {"method": "r²SCAN", "program": "dft", "energy_above_hull_meV_per_atom": 69, "magnetic_order": "antiferromagnetic"}, "notes_on_the_results": {"notes": ["At Sn the calculation gives a contact hyperfine field of zero.", "By Löwdin's projections, Sn's valence shell holds 1.52 s and 2.68 p electrons, of which the p orbital along the axis of Vzz holds 0.70 electrons, and the two across it 0.99 each on average. These counts move charge from anions to cations, so they compare only between sites with like neighbours, and to about 0.03 electron. In our tests such counts followed large changes of a gradient, but not always those of about 10%. In a few test crystals an s electron was worth about +3.6 mm/s of shift, and a p electron −0.4.", "The remaining notes are on the crystal's structure and ground state.", "Another structure of this formula, one from Alexandria in space group Fddd, lies 26 meV per atom below the crystal.", "Only some starts reach its moments, and DFT often gives such a metal moments that the real one lacks, so this one's may not be real."]}, "run_times": {"this_property": ["r²SCAN single point with electric field gradients, 2 runs (12 atoms, spin-polarised): 50 s (300 k-points) and 99 s (686 k-points) on 16 vCPUs (Intel Xeon).", "r²SCAN single point (12 atoms, 360 k-points, spin-polarised): 25 s on 16 vCPUs (AMD EPYC).", "Together these used 46 vCPU-minutes."]}}